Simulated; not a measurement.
{"formula": "CaPtP2", "space_group": "P2/m", "property": "optical response and colour of a metal", "method": {"name": "r²SCAN", "program": "dft", "known_error": "In our tests on 21 metals, its reflectance near 633 nm missed the measured one by 4 percentage points in the median, but by 19 to 28 in copper, TiN and AuAl₂, and in an earlier test by 38 in VN."}, "notes": ["The spectrum is that of independent particles, without local fields or spin–orbit coupling. The free electrons' damping isn't calculated, but taken as 0.1 eV. The transitions between bands are smeared by 0.1 eV, and their lifetimes, which would smooth peaks and dips, are left out.", "A reflectance is a flat surface's at normal incidence, and the colour is that of its mirror reflection in daylight. They and ε are means over polarisations. The film is free-standing and has that mean ε, and the sunlight is AM1.5G. The sphere is far smaller than the wavelength, and a value for a range is a mean over photon energy. The dip is the lowest clear local minimum from 390 to 750 nm, and its place is only rough.", "The lowest plasmon is taken as the first energy at which ε₁ rises through zero with an ε₂ under 2, or under 5 if that zero is sharp. The strongest peak of energy loss can lie far higher. Over 8 eV ε₁ often grazes zero, so the plasmon can be many eV wide, and another zero could have counted. Its energy hasn't been tested against measurement."], "structure": {"cell": {"a": 4.534, "b": 3.849, "c": 4.605, "beta": 95.64}, "sites": [["Ca", "1a", 0, 0, 0], ["Pt", "1g", 0.5, 0, 0.5], ["P", "2n", 0.2272, 0.5, 0.619]], "relaxed_in": "r²SCAN", "starting_structure": "a calculated one from the Alexandria database"}, "values": {"unscreened_plasma_energy_of_free_electrons_eV": 2.17, "least_unscreened_plasma_energy_over_polarisations_eV": 1.38, "polarisation_of_plasmon_and_onset": "in the direction in which the crystal conducts best", "lowest_plasmon_eV": 16.64, "interband_onset_eV": null, "reflectance_percent": {"450 nm": 41, "550 nm": 41, "633 nm": 41, "650 nm": 41}, "permittivity_at_633_nm": {"ε1": 9.5, "ε2": 13}, "dip_in_reflectance": {"wavelength_nm": 480, "reflectance_percent": 38}, "interband_ε2": {"0.5 eV": 4.8, "0.75 eV": 3.7, "1 eV": 3.6, "1.25 eV": 5.6, "1.5 eV": 13, "2 eV": 13, "3 eV": 12, "5 eV": 8.0}, "colour_CIELAB": {"L*": 70, "a*": 1, "b*": 1, "C*": 1}, "sunlight_absorbed_by_an_opaque_piece_percent": 62, "daylight_through_a_10_nm_film_percent": 32, "width_of_hyperbolic_range_eV": 0.0, "absorption_of_a_small_sphere_in_water_um2_per_um3": {"400 to 700 nm": 11, "700 to 1350 nm": 2.5}, "mean_interband_ε2_from_800_to_2500_nm": 5.6}, "ground_state": {"method": "r²SCAN", "program": "dft", "energy_above_hull_meV_per_atom": 84, "magnetic_order": "none"}, "notes_on_the_results": {"notes": ["The free electrons' plasma energy is 2.17 eV (2.5 nearly perpendicular to the bc plane, 2.4 along b and 1.4 at 3° from c). The plasmon is given for light polarised in the direction in which the crystal conducts best. That polarisation's ε₁ first rises through zero at 0.62 eV, but with an ε₂ of 13 that is too damped to count as a plasmon. The lowest zero that is sharp, or has little loss, is the plasmon at 16.64 eV.", "Up to 8 eV, the mean ε₂ of the transitions between bands has local peaks of 15 at 1.7 eV and 14 at 2.8 eV. For light polarised in the direction in which the crystal conducts best, the ε₂ of the transitions between bands is already over 1 at 0.3 eV, the lowest energy that is looked at, so no onset is given. A clear window, in which it stays under 1 just above the plasmon, is looked for only where the plasmon lies under 5 eV.", "At 633 nm, by axis, ε is 7.4 + 12i at 41° from a, 11 + 6.4i at 47° from c and 11 + 21i along b. Depending on the polarisation, the reflectance runs from 28 to 49%, a contrast of 22 points by the unrounded values.", "The absorption of a small sphere of it in water has no strong, clear peak between 0.5 and 5 eV, but rises to 42 μm² per μm³ by 5 eV. The sphere's plasmon needs ε₁ near −3.5 and a small ε₂.", "From 5.83 eV to 7.79 eV, ε₁ is negative for one polarisation and positive for another, and that is the widest of several such stretches. But to count as hyperbolic it has to be larger in size than ε₂ in both, and no such range is 0.05 eV wide. Within that stretch it comes nearest at 7.43 eV, where ε is −2.5 + 7.9i at 11° from a and 2.5 + 8.0i at 17° from c."]}, "run_times": {"this_property": ["r²SCAN single point with independent-particle optics (4 atoms, 784 k-points, 392-point k-mesh for the optics, 54 bands, k·p interpolation between the k-points): 35 s on 4 vCPUs (AMD EPYC)."]}}